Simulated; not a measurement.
{"material": "amorphous Be₀.₉Ti₀.₁O₁.₁ on Si", "family": "amorphous insulators on silicon, germanium and other cubic channels", "design": {"channel": "Si", "host": "Be", "guest": "Ti", "share": 0.1, "nitrogen": 0}, "what": "band alignment of amorphous Be₀.₉Ti₀.₁O₁.₁ and Si(001), as the mean of 10 stacks", "method": "A stack is periodic, with two abrupt interfaces on Si(001), and has no native oxide, interlayer, hydrogen or fixed charge. The insulator has just enough extra anions to take the electrons of the faces' cut bonds. The insulator was melted and quenched between the faces by the learned potential PET-MAD, with every mass set to 25 u, under restraints that keep the channel whole, its back bonds free of anions, the anions apart and the film unpolarised. Then r²SCAN relaxed it for up to about eight steps at one k-point, with the channel's inner planes held, and lined up the two sides by the potentials at their atoms. The insulator's edges are medians over 6 cells of the glass alone, which PET-MAD quenched and r²SCAN relaxed. They are from PBE0 with 1/ε∞ of exact exchange, in one snapshot of PET-MAD's zero-point and 300 K vibrations. The channel's edges are HSE06's at r²SCAN's lattice, with the valence edge raised as spin–orbit coupling raises r²SCAN's. The code is our DFT code, but for the channel's lattice and spin–orbit shift and the glass's ε∞, which are VASP's. The optical permittivity is from r²SCAN in VASP.", "check_against_measurements": {"summary": "This method failed its check, against internal photoemission from one group on 12 channels and photoemission from seven groups on silicon. Between channels, a change in the insulator's conduction edge over the channel's valence edge was 0.68 eV off (root mean square), where 0.5 was allowed and predicting no change gives 0.70. A change of insulator was 0.69 eV off for electrons, against 0.64, and 0.87 for holes, against 0.92. Without silica, both were about twice as far off as predicting no change. Against internal photoemission, the conduction edges of insulators other than silica lay 0.5 eV too low on silicon, on average, and 0.5 eV too high on germanium. Barriers for holes were 0.7 eV too high on average, and Al₂O₃'s and HfO₂'s on silicon 0.9 to 2.3 eV too high. Nine of the alloy channels weren't compared, SiGe among them. The channel's gap, which the barrier for electrons subtracts, is unchecked, as are the density, the permittivity and the bonds.", "properties": {}}, "caveats": ["The potential feels no long-range field, and it sets where the ions near the interface end up, and so the interface's dipole. Melting eight pairs again in r²SCAN moved their mean barriers by up to 0.7 eV, and the standard errors leave that out.", "A stack has a gap if r²SCAN gives it over 0.3 eV at its one k-point. The others are averaged in, and the mean is unsound if they are the majority.", "By our own rule, a cell is partly crystallised if its cations' strongest Bragg peak is over half a perfect crystal's. Glassy ones have 0.15 to 0.4 of it, and some lie between.", "The hybrid's gaps of these glasses can miss those of real films by about 2 eV either way. Silica's is 9.9 eV against a measured 8.9 (Afanas'ev and Stesmans, 2000)."], "percent_of_stacks_with_a_gap": 60.0, "channel_gap_ev": 1.117, "values": {"electron_barrier_ev": 1.553, "hole_barrier_ev": 4.008, "insulator_gap_ev": 6.678, "density_g_cm3": 2.535, "optical_permittivity": 2.956}, "standard_errors_of_sampling": {"electron_barrier_ev": 0.209, "hole_barrier_ev": 0.206, "insulator_gap_ev": 0.134, "density_g_cm3": 0.028, "optical_permittivity": 0.035}, "standard_deviation_between_stacks_ev": 0.615, "with_the_glass_edges_from": {"r2scan": {"electron_barrier_ev": 0.358, "hole_barrier_ev": 2.317}, "hse06": {"electron_barrier_ev": 0.874, "hole_barrier_ev": 3.148}, "dielectric_dependent_pbe0_at_rest": {"electron_barrier_ev": 1.579, "hole_barrier_ev": 4.146}}, "partly_crystallised_but_counted_with_the_rest": {"stacks": "0 of 10", "cells_of_the_glass": "0 of 6"}, "definitions": "The barrier for holes is the channel's valence edge less the insulator's, and that for electrons is the insulator's conduction edge less the channel's. By our own rule, the glass's valence edge passes over one filled level for every 20 anions, which in oxides usually puts it 0.2 to 0.7 eV under the highest, and with nitrogen can put it further. Its conduction edge passes over up to as many empty levels that are spread over fewer than ten atoms.", "run_times": ["r²SCAN and HSE06 on the channel's crystal in our DFT code (8 atoms): 26 s on 16 vCPUs (Intel Xeon).", "melt, quench and vibrations of the glass with PET-MAD, 6 runs (143 atoms): 4,485 to 5,767 s each on 4 vCPUs (AMD EPYC).", "r²SCAN relaxation of the glass in our DFT code, 6 runs (143 atoms): 129 to 551 s each on 16 vCPUs (AMD EPYC, Intel Xeon).", "levels of the glass in our DFT code, once with HSE06 and twice with dielectric-dependent PBE0, 6 runs (143 atoms): 207 to 788 s each on 16 vCPUs (AMD EPYC, Intel Xeon).", "melt and quench of the insulator on the channel with PET-MAD, 10 runs (261 atoms): 713 to 2,781 s each on 16 vCPUs (AMD EPYC, Intel Xeon).", "r²SCAN relaxation of the stack in our DFT code, 10 runs (261 atoms): 76 to 174 s each on 16 vCPUs (AMD EPYC, Intel Xeon)."]}